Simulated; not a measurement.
{"formula": "Li3PuTi2Se6", "space_group": "C2/m", "property": "plasma frequency and Fermi velocity", "method": {"name": "r²SCAN", "program": "The DFT code and BoltzTraP2 26.3.1", "known_error": "In our tests on 28 metals, its plasma frequencies missed the measured ones by 13% in the median and were mostly too high, most of all in the magnets Fe and FeSn, at 1.7 and 2.6 times the measured."}, "notes": ["BoltzTraP2 interpolated the bands from 654 irreducible k-points. The sums over the Fermi surface are at 300 K, without spin–orbit coupling. The plasma frequency is Drude's, unscreened. All electrons are taken to have one mean free path λ, which isn't calculated. Correlations that make electrons heavier are left out.", "In reality an actinide's 5f bands are much changed by spin–orbit coupling and by correlation, which are left out, so these figures are only a rough guide wherever those bands reach the Fermi level.", "These are the figures of the magnetic order that is given, and can change much with that order.", "The remaining notes are on the crystal's structure and ground state.", "A partly filled 5f shell has several states in r²SCAN, and a calculation can end in one that is up to 0.1 eV per atom above the lowest, with another gap and another ranking of the magnetic orders.", "r²SCAN puts the filled 5f levels of plutonium too high and the empty ones too low, which can close a gap, and then makes its magnetic order unreliable.", "Without a U, r²SCAN can turn an insulating sulfide or selenide with moments into a metal, as r²SCAN did GaV₄S₈ in our tests, though most such metals had no gap in HSE06 either.", "r²SCAN can give a metal moments that are too large, or that the real one lacks, and can choose the wrong order."], "caution": "Some of these results are doubtful; see the notes after them.", "structure": {"cell": {"a": 6.672, "b": 11.669, "c": 6.804, "beta": 109.35}, "sites": [["Li", "2a", 0, 0, 0], ["Li", "4g", 0, 0.336, 0], ["Pu", "2d", 0, 0.5, 0.5], ["Ti", "4h", 0, 0.1647, 0.5], ["Se", "4i", 0.2243, 0, 0.7457], ["Se", "8j", 0.2436, 0.1807, 0.2607]], "relaxed_in": "r²SCAN", "starting_structure": "a calculated one from the Alexandria database"}, "values": {"plasma_frequency_eV": 1.1, "rms_fermi_velocity_1e5_m_per_s": 2.48, "resistivity_times_mean_free_path_1e-16_ohm_m2": 106, "lowest_plasma_frequency_eV": 0.4, "highest_plasma_frequency_eV": 1.62, "resistivity_times_mean_free_path_along_best_axis_1e-16_ohm_m2": 49.6, "resistivity_times_mean_free_path_along_worst_axis_1e-16_ohm_m2": 782, "spin_polarisation_of_current_percent": 100}, "ground_state": {"method": "r²SCAN", "program": "dft", "energy_above_hull_meV_per_atom": 33, "magnetic_order": "ferromagnetic", "kind_of_order_is_decided_in_this_method": false}, "notes_on_the_results": {"notes": ["The plasma frequency is 1.62 eV along b, 0.90 at 3° from a and 0.40 at 3° from the normal to the ab plane, with a root mean square of 1.10.", "The resistivity times λ is 49.6 × 10⁻¹⁶ Ω m² along b, 149 at 2° from a and 782 at 2° from the normal to the ab plane, with a harmonic mean of 106.", "The mean plasma frequency is 1.10 eV for the majority spin and 0.00 eV for the minority spin, which add in squares. In these sums the two spins have 0.16 and 0.00 states per eV and atom. With one relaxation time, the current's spin polarisation is 100%, in favour of the majority spin.", "In this method it has few carriers, whose number rests on a slight overlap of the bands, so these figures are only rough.", "The remaining notes are on the crystal's structure and ground state.", "The ground state's moments on plutonium are the spins alone, without the orbital moments that spin–orbit coupling brings. The real moments on plutonium, and their order, may be quite different, or they may vanish.", "The magnetic order is undecided, since the lowest states are too close to rank with confidence.", "Spin–orbit coupling takes the ground state's density of states at the Fermi level from 0.17 to 0.12 per eV per atom."]}, "run_times": {"this_property": ["r²SCAN single point with band energies, 5 runs (12 atoms, 8×8×8 k-mesh, spin-polarised): from 3.8 min to 14 min (both of those: bands at 320 k-points) on 16 vCPUs (Intel Xeon), summing to 36 min.", "BoltzTraP2, band interpolation and Boltzmann transport, 3 runs (12 atoms, 9 bands): from 3 s (94 irreducible k-points) to 5 s (654 irreducible k-points) on 4 vCPUs (Intel Xeon), summing to 12 s.", "Together these used 9.5 vCPU-hours."]}}